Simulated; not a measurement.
{"formula": "SiC", "space_group": "R3m", "property": "band gap", "method": {"name": "HSE06, without phonons or spin–orbit coupling, but for the values that name the coupling", "program": "our DFT code", "known_error": "In our tests on 150 semiconductors to which it gave 1 to 4 eV, HSE06 missed the measured gap by 0.3 eV on average, and was up to about 1 eV too narrow in ionic ones."}, "notes": ["HSE06's band edges were sought on its k-mesh, at points where the ground state's bands lie at or near their edges, and where its own levels pointed to a narrower gap. So a place that symmetry doesn't fix is usually taken from those bands, and is only rough.", "Coordinates of k are in the reciprocal axes of the conventional cell."], "caution": "The crystal's structure or ground state is in some doubt; see the notes after the results.", "values": {"band_gap_eV": 2.88, "gap_type": "indirect", "valence_top_at": "Γ", "conduction_bottom_at": "zone-boundary point k = (0, 0.5, 1)", "least_direct_gap_eV": 4.12, "least_direct_gap_at": "near k = (0.5, 0, 0)", "band_gap_with_spin_orbit_eV": 2.88}, "measured": ["Measured: band gap 3.0 eV (33R, 4.2 K).", "Measured: band gap 3.0 eV (33R).", "Measured on SiC (cubic, F-43m): smallest direct gap 6.0 eV (300 K).", "Measured on SiC (3C, F-43m): smallest direct gap 6.0 eV (298 K)."], "structure": {"cell": {"a": 3.078, "c": 83.093}, "sites": [["Si", "3a", 0, 0, 0], ["Si", "3a", 0, 0, 0.0606], ["Si", "3a", 0, 0, 0.1213], ["Si", "3a", 0, 0, 0.2424], ["Si", "3a", 0, 0, 0.3031], ["Si", "3a", 0, 0, 0.4243], ["Si", "3a", 0, 0, 0.5152], ["Si", "3a", 0, 0, 0.6061], ["Si", "3a", 0, 0, 0.697], ["Si", "3a", 0, 0, 0.8182], ["Si", "3a", 0, 0, 0.8788], ["C", "3a", 0, 0, 0.0227], ["C", "3a", 0, 0, 0.0833], ["C", "3a", 0, 0, 0.144], ["C", "3a", 0, 0, 0.2652], ["C", "3a", 0, 0, 0.3258], ["C", "3a", 0, 0, 0.4471], ["C", "3a", 0, 0, 0.538], ["C", "3a", 0, 0, 0.6289], ["C", "3a", 0, 0, 0.7198], ["C", "3a", 0, 0, 0.8409], ["C", "3a", 0, 0, 0.9016]], "relaxed_in": "r²SCAN", "starting_structure": "a calculated one from the Materials Project"}, "ground_state": {"method": "r²SCAN", "program": "our DFT code", "energy_above_hull_meV_per_atom": 0, "band_gap_eV": 2.35, "magnetic_order": "none"}, "notes_on_the_results": {"notes": ["Spin–orbit coupling doesn't change the gap in r²SCAN on this structure, and so is taken not to change HSE06's.", "The remaining notes are on the crystal's structure and ground state.", "Another structure of this formula is level with the crystal within the error of its estimate. The estimate rests on a stored DFT result in VASP's r²SCAN, shifted by a fit to the scale of our DFT code's r²SCAN. Only the shift depends on a structure that a learned potential relaxed."]}, "run_times": {"this_property": ["Our DFT code, HSE06 single point with band energies (22 atoms, 64 k-points, bands at 3 k-points): 33 s on 16 vCPUs (AMD EPYC).", "Our DFT code, r²SCAN+SOC single point with band energies (22 atoms, 64 k-points, with a search for the band edges over many further k-points): 31 s on 16 vCPUs (AMD EPYC).", "Together these used 17 vCPU-minutes.", "Of these, the runs added for a study of the band edges with spin–orbit coupling (methods run: r²SCAN+SOC) used 8.3 vCPU-minutes.", "A calculation may also rest on runs that weren't added for it."]}}